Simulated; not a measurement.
{"molecule": "TiCp2", "what": "The cross section and rate for the ionisation of bis(cyclopentadienyl)titanium by electrons, with its polarisability, in the gas", "formula": "C10H10Ti", "ligands": {"Cp": "cyclopentadienyl"}, "about": "Each species is calculated as one molecule in vacuum, in its lowest form found. Molecules are chosen to fill series, and some have never been made.", "series": ["The ions of MCp2, in the gas", "The ions of TiCpX, in the gas", "The ions of TiX2, in the gas", "The ions of TiCp₂₋ₙHₙ, in the gas", "The ions of TiCp2Meₙ, in the gas", "The ions of TiCp₂₋ₙMeₙ, in the gas", "The ions of TiCp₂₋ₙFₙ, in the gas", "The ions of TiCp2Clₙ, in the gas", "The ions of TiCp₂₋ₙClₙ, in the gas", "The ions of TiCp₂₋ₙBrₙ, in the gas", "The ions of TiCp₂₋ₙ(NH2)ₙ, in the gas", "The ions of TiCp₂₋ₙ(NMe2)ₙ, in the gas", "The ions of TiCp₂₋ₙ(OH)ₙ, in the gas", "The ions of TiCp₂₋ₙ(OMe)ₙ, in the gas"], "method": {"structure": "The lowest form found of the neutral, a triplet, from starts that the learned potential OrbMol-v2 proposed. It was relaxed in ωB97X-D3(BJ), in PySCF.", "cross_section": "The binary-encounter-Bethe (BEB) model of Kim and Rudd (Phys. Rev. A 50, 3954), a formula with no fitted constant, on the binding and kinetic energies of Hartree–Fock orbitals from PySCF 2.15.1. Those are in def2-TZVP. The level with the largest share (99%) of the orbital that ωB97X-D3(BJ)'s ion lacks is moved to ωB97M-V's vertical ionisation energy, as is any that lies above that, and the others keep Hartree–Fock's energies, which are often too deep. The rates depend strongly on those levels, so they're rougher than the peak. It's the total over all the ions that a collision gives, but leaves out excitation followed by autoionisation. Orbitals of like energies are listed together. Atoms beyond Ne have that basis uncontracted, and SBKJC core potentials, after Huo and Kim (Chem. Phys. Lett. 319, 576). Ionisation from those cores is left out.", "on_G₀W₀'s_levels": "The same sum, on ωB97X-D3(BJ)'s orbitals in that basis, with their binding energies from PySCF's G₀W₀ (density-fitted, by analytic continuation), and with no level moved. Each estimates a band of the photoelectron spectrum, without spin–orbit coupling, though beyond about 20 eV a real band often breaks up into satellites. Levels that DFT puts deeper than 40 eV only keep DFT's energies, and are marked so. A level's make-up is Löwdin's, in the free atoms' orbitals. Each spin has levels of its own, which only roughly stand for the ion's multiplets.", "dipole_and_polarisability": "ωB97M-V without its VV10 term, in PySCF, with all electrons in x2c-TZVPPall and diffuse functions. The polarisability is the electronic part alone, from the dipole in small static fields."}, "checks_against_measurements": ["On 1 measured peak cross section of a transition metal's compound, BEB on Hartree–Fock's levels is off by 0.30 Å² (2.0%), but that is too few to judge. BEB on G₀W₀'s levels is off by 9.7%.", "The rates, and the cross sections away from the peak, aren't checked.", "On 23 measured first photoelectron bands of transition metals' compounds (mostly closed shells), G₀W₀ is off by a mean of 0.25 eV (2.6%) and at most 0.7 eV, which passes the limit of 5% that was set beforehand. Their deeper levels aren't checked.", "On 16 measured polarisabilities (of hydrides, halides, three metallocenes and OsO4), ωB97M-V is off by a mean of 0.31 Å³ (3.6%), which passes the limit of 6% that was set beforehand, as do its trends. It had no case like this one, so this counts as unchecked."], "vertical_ionisation_energy_eV": {"ωB97M-V": 5.93, "PBE0-D3(BJ)": 5.88, "r²SCAN-D4": 5.9, "B2GP-PLYP-D3(BJ)": 5.78}, "Hartree–Fock_orbitals_[binding_eV,kinetic_eV,electrons]": [[8.7, 28.4, 4], [8.7, 89.1, 1, "moved to the ionisation energy"], [9.0, 31.7, 4], [9.4, 93.0, 1], [13.8, 27.4, 2], [14.2, 36.6, 8], [14.7, 25.5, 1], [14.9, 29.6, 2], [14.9, 34.0, 7], [19.1, 26.0, 4], [20.0, 35.5, 8], [26.0, 41.2, 8], [31.6, 38.8, 4], [45.2, 64.1, 3], [49.3, 64.4, 3], [75.5, 36.6, 1], [78.8, 36.6, 1], [305.5, 435.9, 20]], "BEB_cross_section_Å²": {"8 eV": 0.213, "10 eV": 1.29, "12 eV": 3.01, "15 eV": 5.46, "20 eV": 10.6, "30 eV": 18.2, "50 eV": 24.4, "70 eV": 25.7, "100 eV": 25.0, "200 eV": 19.8, "500 eV": 11.7, "1000 eV": 7.08}, "its_peak": {"eV": 73, "Å²": 25.7}, "BEB_rate_coefficient_for_Maxwellian_electrons_m³_per_s": {"kT = 2 eV": {"value": 1.6e-15, "with_the_methods'_highest_and_lowest_ionisation_energies": [1.6e-15, 1.7e-15]}, "kT = 3 eV": {"value": 8.9e-15, "with_the_methods'_highest_and_lowest_ionisation_energies": [8.9e-15, 9.1e-15]}, "kT = 5 eV": {"value": 4.4e-14, "with_the_methods'_highest_and_lowest_ionisation_energies": [4.4e-14, 4.5e-14]}, "kT = 10 eV": {"value": 2e-13, "with_the_methods'_highest_and_lowest_ionisation_energies": [2e-13, 2e-13]}}, "on_G₀W₀'s_levels": {"G₀W₀_levels_[binding_eV,kinetic_eV,electrons,make-up]": [[5.9, 84.8, 1, "86% Ti 3d"], [6.4, 89.1, 1, "90% Ti 3d"], [8.6, 30.2, 4, "98% C 2p"], [8.9, 35.8, 4, "82% C 2p"], [12.5, 28.7, 2, "94% C 2p"], [13.0, 37.1, 8, "78% C 2p"], [13.4, 25.7, 2, "88% C 2p"], [13.6, 35.1, 8, "70% C 2p, 27% H 1s"], [17.3, 26.3, 4, "56% C 2p, 30% H 1s"], [17.8, 36.4, 8, "48% C 2p, 25% C 2s"], [22.3, 42.1, 8, "55% C 2s, 30% C 2p"], [26.7, 39.5, 4, "63% C 2s, 23% C 2p"], [40.8, 63.9, 3, "98% Ti 3p", "DFT's"], [42.6, 64.2, 3, "98% Ti 3p", "DFT's"], [66.0, 36.4, 1, "96% Ti 3s", "DFT's"], [67.7, 36.5, 1, "96% Ti 3s", "DFT's"], [279.5, 435.4, 20, "99% C 1s", "DFT's"]], "BEB_cross_section_Å²": {"8 eV": 0.372, "10 eV": 1.63, "12 eV": 3.37, "15 eV": 6.73, "20 eV": 12.8, "30 eV": 21.3, "50 eV": 28.0, "70 eV": 29.2, "100 eV": 28.2, "200 eV": 22.2, "500 eV": 13.0, "1000 eV": 7.86}, "its_peak": {"eV": 71, "Å²": 29.2}, "BEB_rate_coefficient_for_Maxwellian_electrons_m³_per_s": {"kT = 2 eV": 2e-15, "kT = 3 eV": 1.1e-14, "kT = 5 eV": 5.3e-14, "kT = 10 eV": 2.3e-13}, "agreement": "Its first level, at 5.89 eV, is 1% below ωB97M-V's vertical ionisation energy. Its peak is 14% above that on Hartree–Fock's levels, and its rate at kT = 3 eV is 21% above theirs."}, "in_ωB97M-V": {"dipole_moment_D": 0.0, "mean_polarisability_Å³": 19.5}, "atoms_in_ωB97X-D3(BJ)_Å": "Ti 0.000 0.000 0.000; C 0.889 -1.486 -1.635; C 1.752 -1.473 -0.506; C 2.293 -0.161 -0.384; C 1.758 0.631 -1.440; C 0.894 -0.191 -2.209; H 0.320 -2.343 -1.997; H 1.977 -2.324 0.137; H 3.014 0.170 0.364; H 1.983 1.680 -1.633; H 0.323 0.123 -3.084; C -0.886 1.483 1.639; C -1.747 1.477 0.509; C -2.293 0.167 0.382; C -1.763 -0.630 1.436; C -0.897 0.186 2.209; H -0.314 2.337 2.004; H -1.970 2.331 -0.132; H -3.014 -0.159 -0.368; H -1.992 -1.679 1.626; H -0.329 -0.132 3.084", "run_times": ["ωB97X-D3(BJ) relaxations of a neutral species, with its vibrations, and its single points in four functionals and with spin–orbit coupling, and its ions at that structure, its Hartree–Fock orbitals and its dipole in small fields, in PySCF (21 atoms): 1,935 s on 16 vCPUs (AMD EPYC).", "ωB97X-D3(BJ) single points of a neutral and its cation, with the neutral's Hartree–Fock orbitals and G0W0 levels, in PySCF (21 atoms): 526 s on 16 vCPUs (Intel Xeon)."]}